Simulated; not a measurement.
{"formula": "SrCa3O4", "space_group": "Pm-3m", "property": "point defect", "of": {"defect": "Li on Ca's site"}, "method": {"name": "HSE06 supercell at one k-point, with the atoms held where r²SCAN left them after a search in PBEsol, and corrected for its size", "program": "VASP 6.6.1, with our DFT code for the band gap and the permittivities, and pydefect 0.10.1 for the correction", "known_error": "Only two deep acceptors' levels were checked, which were 0.06 and 0.13 eV deeper than measured; it binds localised holes less deeply than our study in r²SCAN, by up to 2 eV in the widest gaps."}, "notes": ["This Li has no valence electron left to give once the defect's charge is −1, so at +1 the further holes are on the host's atoms. Only the nearest neighbours are listed, so longer bonds may be left out.", "The remaining notes are on the crystal's structure and ground state.", "The gap in r²SCAN is typically 20 to 30% too narrow, by our tests."], "caution": "Some of these results are doubtful; see the notes after them.", "structure": {"cell": {"a": 4.901}, "sites": [["Sr", "1a", 0, 0, 0], ["Ca", "3c", 0, 0.5, 0.5], ["O", "1b", 0.5, 0.5, 0.5], ["O", "3d", 0.5, 0, 0]], "relaxed_in": "r²SCAN", "starting_structure": "a calculated one from the Materials Project"}, "values": {"host_band_gap_eV": 5.03, "stable_charges": null, "transition_levels": [{"charges": "+1/-1", "above_valence_band_eV": null, "below_conduction_band_eV": null}]}, "ground_state": {"method": "r²SCAN", "program": "our DFT code", "energy_above_hull_meV_per_atom": 45, "magnetic_order": "none"}, "notes_on_the_results": {"notes": ["Charges from +3 to −1 were calculated, in a supercell of 64 atoms whose images lie 9.8 Å apart. There, at one mean-value k-point, away from Γ, VASP relaxed 17 defect structures with PBEsol, and then, with r²SCAN, the best at each charge that the defect held. A relaxation stops, often at its first step in the second functional, once it is predicted to gain under 4 meV more in the first or 8 meV in the second, and that gain is counted. One that runs out of steps may have up to 50 meV left. The size correction (after Kumagai and Oba) uses a static permittivity of 18.2.", "VASP then ran HSE06 on three of the defect's structures and on the perfect cell, with the atoms held. Those are the states that were stable in r²SCAN or might become so, and the hybrid hasn't tested any other charge. The valence-band top is the perfect cell's highest level, moved by r²SCAN's step from its k-point to the true top, and the gap of 5.0 eV is HSE06's by our DFT code.", "As the Fermi level rises through the gap, the defect's charge seems to go from +1 to −1. (+1/−1) isn't settled: at a charge of 0, the study in r²SCAN, with self-interaction taken out, traps its hole, and the hybrid binds it less than that study does, and by under 0.6 eV if at all, on a structure from that study. Whatever that state's energy, the charges +1 and −1 cross 0.35 eV above the valence-band top and 4.67 eV below the conduction-band bottom, so the acceptor level is at least that deep. The charge of +1 may not be stable at all, since the state at a charge of 0 may lie lower.", "Counting from the valence-band top, the study from r²SCAN's energies, in the same gap, has (0/−1) at 0.78 eV. That study's energy at a charge of 0 isn't plain r²SCAN's, whose self-interaction tends to spread a carrier. The trapped hole's energy is taken from its orbital, as calculated in the same structure without that carrier.", "At a charge of −1, it has 3 O at 2.14 to 2.22 Å, where Ca had 6 O at 2.45 Å (of which 3 O are now 2.91 to 3.02 Å away), and lies 0.5 Å off the site. At a charge of +1, it has 4 O at 1.93 to 2.31 Å, where Ca had 6 O at 2.45 Å (of which 2 O are now 2.87 to 2.97 Å away), and lies 0.5 Å off the site, and one O atom has moved 2.1 Å off its site, and two O have formed a bond of 1.52 Å.", "At a charge of +1, HSE06 leaves a force of 0.8 eV/Å, net of any in the perfect cell, on an atom, so that state might gain up to some tenths of an eV by relaxing. With self-interaction taken out, the study in r²SCAN traps a hole 0.78 eV from the valence-band top, at a charge of 0. Methods can differ by half an eV or more on such a carrier, even on one structure.", "These further numbers aren't settled. A state at a charge of 0 isn't counted, since a carrier is bound less than in r²SCAN with its self-interaction taken out. If it is counted, then by HSE06's own states, at +1, 0 and −1, the metastable (0/−1) lies 0.29 eV above the valence-band top.", "No starting structure put a second hole into the first one's distortion, so a state with two may lie lower than any here, which would deepen its level or add one.", "HSE06 often makes so wide a gap too narrow, by a few tenths of an eV or, in the widest, by over 2 eV, so levels may lie further from one edge or both than is given, and one just inside the true gap may be missed."]}, "run_times": {"this_property": ["Our DFT code, r²SCAN single point (8 atoms, 5×5×5 k-mesh): 4 s on 4 vCPUs (Intel Xeon 6975P-C).", "Our DFT code, HSE06 single point (8 atoms, 54 k-points): 6 s on 16 vCPUs (Intel Xeon).", "Our DFT code, r²SCAN single point with band energies (8 atoms, 256 k-points, bands at 4 k-points): 6 s on 4 vCPUs (Intel Xeon 6975P-C).", "Our DFT code, r²SCAN DFPT Γ-point phonons, permittivity and Born charges with their ground state (8 atoms, 5×5×5 k-mesh, further k-points of its own for the field's response): 37 s on 4 vCPUs (Intel Xeon Platinum 8375C).", "pydefect, finite-size charge corrections, 29 runs: 2 to 3 s each on 4 vCPUs, summing to 72 s.", "Its runs, timed or not, include those on the perfect crystal, and the semilocal search for the defect's structures."]}}